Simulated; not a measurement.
{"formula": "LaBO3", "space_group": "P-1", "property": "elastic stiffness", "method": {"name": "r²SCAN, from the stresses under strains of about 1% with the atoms relaxed, at 0 K", "program": "dft", "known_error": "In our tests of r²SCAN on semiconductors and insulators without moments, the bulk modulus was typically 6% from the measured one (167 crystals), and the shear modulus 4%, mostly too high (57)."}, "notes": ["The constants are the independent ones, in Voigt's notation, with x along a and y in the plane of a and b.", "The first three moduli are a polycrystal's, as Hill's means of Reuss's and Voigt's bounds, and they give the sound speeds and the Debye temperature. The hydrostatic bulk modulus is a single crystal's, in the limit of zero pressure. The minimum conductivity is Cahill's estimate of what vibrations alone would carry in the same solid fully disordered, at high temperature, and isn't the crystal's.", "An elastically stable crystal can still have unstable vibrations.", "The remaining notes are on the crystal's structure and ground state.", "The gap in r²SCAN is typically 20 to 30% too narrow, by our tests."], "caution": "Some of these results are doubtful; see the notes after them.", "values": {"bulk_modulus_GPa": 97.5, "shear_modulus_GPa": 38.8, "young_modulus_GPa": 103, "poisson_ratio": 0.32, "elastically_stable": true, "elastic_constants_GPa": {"C11": 217, "C12": 78.0, "C13": 80.5, "C22": 217, "C23": 55.8, "C33": 190, "C44": 25.3, "C55": 34.6, "C66": 45.6, "C14": -6.5, "C15": -30.7, "C16": -26.3, "C24": -18.3, "C25": 4.4, "C26": -35.4, "C34": -30.2, "C35": -25.6, "C36": -6.7, "C45": 7.5, "C46": -0.7, "C56": -14.2}, "density_g_per_cm3": 5.02, "hydrostatic_bulk_modulus_GPa": 78.0, "bulk_modulus_bounds_GPa": [78.0, 117], "shear_modulus_bounds_GPa": [29.2, 48.4], "universal_anisotropy_index": 3.8, "bulk_over_shear_modulus": 2.51, "young_moduli_along_x_y_z_GPa": [127, 157, 127], "linear_compressibilities_along_x_y_z_per_TPa": [3.86, 3.77, 5.21], "longitudinal_sound_speed_km_per_s": 5.46, "transverse_sound_speed_km_per_s": 2.78, "mean_sound_speed_km_per_s": 3.12, "debye_temperature_K": 394, "minimum_lattice_thermal_conductivity_W_per_m_K": 1.1}, "measured": ["Measured on LaBO3 (high-temperature monoclinic, P21/m): density 5.12 g/cm³ (X-ray density).", "Measured on LaBO3 (high-temperature monoclinic, P21/m): density 5.06 g/cm³ (directly measured density)."], "structure": {"cell": {"a": 6.488, "b": 6.656, "c": 6.654, "alpha": 95.72, "beta": 104.7, "gamma": 106.53}, "sites": [["La", "2i", 0.0565, 0.2005, 0.2843], ["La", "2i", 0.4522, 0.7418, 0.1713], ["B", "2i", -0.0135, 0.2654, 0.77], ["B", "2i", 0.486, 0.7538, 0.7235], ["O", "2i", 0.07, 0.5554, 0.2553], ["O", "2i", 0.1167, 0.8686, 0.1109], ["O", "2i", 0.1241, 0.1961, 0.672], ["O", "2i", 0.3523, 0.8575, 0.7899], ["O", "2i", 0.4127, 0.3589, 0.1394], ["O", "2i", 0.4522, 0.2233, 0.4558]], "relaxed_in": "r²SCAN", "starting_structure": "a calculated one from the Open Quantum Materials Database"}, "ground_state": {"method": "r²SCAN", "program": "dft", "energy_above_hull_meV_per_atom": 19, "magnetic_order": "none"}, "notes_on_the_results": {"notes": ["The crystal is so anisotropic that its polycrystal's moduli are only a rough guide.", "The remaining notes are on the crystal's structure and ground state.", "The crystal lies 19 meV per atom above another structure of this formula, a measured one (COD 2208746) in space group Pnma."]}, "run_times": {"this_property": ["r²SCAN relaxation in a fixed cell for the elastic constants, 13 runs (20 atoms, 96 k-points): from 9 s (3 steps) to 45 s (5 steps) on 16 vCPUs, summing to 5.1 min."]}}